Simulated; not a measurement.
{"formula": "Ca2YIn9", "space_group": "P4/mmm", "property": "Bader charges", "method": {"name": "r²SCAN, with Bader's analysis of the density", "program": "our DFT code", "known_error": "In our tests on over 100 crystals, our DFT code's and VASP's mean charges of an element differed by 0.01 e in the median, and by about 0.3 e at most, in perchlorates, where our DFT code's match a calculation with all the electrons."}, "notes": ["Sites are numbered by element in the order of the structure's list, and are given only where an element's atoms differ by 0.05 e or more.", "A Bader charge is not an oxidation state: in a salt it's usually smaller, and in an alloy it also counts how the atoms share the space.", "Our own script averages the atoms' charges, and gives any maximum of the density on a bond between two like atoms of a non-metal or metalloid to those atoms.", "Electrons between the atoms, as in an electride, count as an atom's unless the density has a maximum there."], "values": {"mean_charges_e": {"Ca": 1.29, "Y": 1.47, "In": -0.45}, "charges_of_unlike_sites_e": {"In1": -0.49, "In2": -0.41, "In3": -0.43, "In4": -0.47}, "mean_basin_volumes_Å3": {"Ca": 14.4, "Y": 17.6, "In": 28.5}}, "structure": {"cell": {"a": 4.654, "c": 13.992}, "sites": [["Ca", "2g", 0, 0, 0.3314], ["Y", "1a", 0, 0, 0], ["In", "1c", 0.5, 0.5, 0], ["In", "2e", 0, 0.5, 0.5], ["In", "2h", 0.5, 0.5, 0.3324], ["In", "4i", 0, 0.5, 0.1652]], "relaxed_in": "r²SCAN", "starting_structure": "a calculated one from the Alexandria database"}, "ground_state": {"method": "r²SCAN", "program": "our DFT code", "energy_above_hull_meV_per_atom": 23, "magnetic_order": "none"}, "run_times": {"this_property": ["Our DFT code, r²SCAN single point with Bader charges (12 atoms, 288 k-points): 32 s on 4 vCPUs (AMD EPYC)."]}}